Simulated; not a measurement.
{"formula": "ZrRhIrGa", "space_group": "I-4m2", "property": "relaxed structure and formation energy", "method": {"name": "r²SCAN", "program": "our DFT code", "known_error": "On alloys and other crystals with few anions or none in our tests, it missed measured formation enthalpies by 0.05 eV per atom and volumes by 1.5% on average. Its competing phases and elements may have used any of our builds. Put on one zero, their energies agreed within 0.13 meV per atom in nine of ten, but about one magnetic run in fifty ended in another state."}, "notes": ["A learned potential took the relaxation's first steps, and DFT finished it. No distortion of lower symmetry was looked for, except any that an order of spins or orbitals brings, so the crystal may be unstable against one.", "The values with spin–orbit coupling rest on a further run, with no atom moved. All the others leave it out. In our tests on six compounds, our DFT code and VASP differed by 0.01 eV per atom on average in the coupling's effect on the formation energy.", "The hull is built from a list of measured and predicted phases of these elements, in the same method. Most of those were relaxed by a learned potential and then loosely by DFT, which in a few left the potential's cell as it was.", "In our tests the cohesive energies of 22 transition metals missed by 0.4 eV per atom on average, and a compound carries its elements' errors in proportion.", "The states at the Fermi level are averaged over about 0.1 eV.", "The formation energy is relative to ω-Zr (lower in r²SCAN than its usual form), fcc Rh, fcc Ir and α-Ga.", "Our list of phases has no other structure of this formula, so none was compared."], "values": {"formation_energy_eV_per_atom": -0.9, "energy_above_hull_meV_per_atom": 0, "cohesive_energy_eV_per_atom": 6.17, "band_gap_eV": 0.0, "states_at_fermi_level_per_eV_per_atom": 0.23, "unenhanced_sommerfeld_coefficient_mJ_per_K2_per_mol_of_atoms": 0.55, "density_g_per_cm3": 12.09, "volume_Å3_per_atom": 15.66, "magnetic_order": "none", "list_of_orders": [{"order": "parallel spins (0.4 μB on Rh and 0.2 μB on Ir)", "energy_meV_per_magnetic_atom": 0}, {"order": "spins opposed in 2/3 of the Rh–Rh pairs at 4.47 Å (0.4 μB on Rh)", "energy_meV_per_magnetic_atom": 4.6}, {"order": "no moments", "energy_meV_per_magnetic_atom": 11.9}], "formation_energy_with_spin_orbit_eV_per_atom": -0.888, "band_gap_with_spin_orbit_eV": 0.0, "states_at_fermi_level_with_spin_orbit_per_eV_per_atom": 0.24, "dimensions_of_bonding": 3, "is_polar": false, "nearest_neighbours_Å": {"Rh–Ga": 2.75, "Zr–Ir": 2.75, "Zr–Rh": 2.75}, "neighbours": {"Zr": "4 Rh at 2.75 Å, 4 Ir at 2.75 Å and 4 Ga at 2.98 Å [cuboctahedron]", "Rh": "4 Zr at 2.75 Å, 4 Ga at 2.75 Å and 4 Ir at 2.98 Å [cuboctahedron]", "Ir": "4 Zr at 2.75 Å, 4 Ga at 2.75 Å and 4 Rh at 2.98 Å [cuboctahedron]", "Ga": "4 Rh at 2.75 Å, 4 Ir at 2.75 Å and 4 Zr at 2.98 Å [cuboctahedron]"}, "lowest_mixture_of_other_formulas": [{"formula": "Rh2ZrGa", "space_group": "I4/mmm", "share_of_atoms": 0.429, "formation_energy_eV_per_atom": -0.945, "structure_is_from": "OQMD"}, {"formula": "Zr2Ir5Ga", "space_group": "Pbam", "share_of_atoms": 0.286, "formation_energy_eV_per_atom": -0.852, "structure_is_by_analogy": true}, {"formula": "ZrIrGa", "space_group": "P-62m", "share_of_atoms": 0.214, "formation_energy_eV_per_atom": -0.932, "structure_is_by_analogy": true}, {"formula": "RhGa", "space_group": "Pm-3m", "share_of_atoms": 0.071, "formation_energy_eV_per_atom": -0.727, "structure_is_from": "the Materials Project"}], "energy_above_that_mixture_meV_per_atom": 0}, "structure": {"cell": {"a": 4.218, "c": 7.045}, "sites": [["Zr", "2a", 0, 0, 0], ["Rh", "2c", 0, 0.5, 0.25], ["Ir", "2d", 0, 0.5, 0.75], ["Ga", "2b", 0, 0, 0.5]], "relaxed_in": "r²SCAN", "before_relaxation": {"source": "a calculated one from the Alexandria database", "space_group": "F-43m", "cell": {"a": 6.373}, "sites": [["Zr", "4a", 0, 0, 0], ["Rh", "4c", 0.25, 0.25, 0.25], ["Ir", "4d", 0.75, 0.75, 0.75], ["Ga", "4b", 0.5, 0.5, 0.5]]}}, "notes_on_the_results": {"notes": ["The crystal's relaxation began in space group F-43m with 4 atoms in the primitive cell, and didn't keep that symmetry.", "The relaxed crystal is itself among the listed phases, one from Alexandria.", "This is the lowest state found from seven collinear starts. The list's distances and energies, per Rh or Ir atom, are from rougher runs with fewer k-points, on the structure relaxed from parallel spins. With the two compared states relaxed and with the full k-points, this state lies 116 meV per Rh or Ir atom below parallel spins."]}, "run_times": {"relaxation_and_ground_state": ["The learned potential PET-MAD, first guess at the structure, which DFT may not use (4 atoms): 8 s on 4 vCPUs (AMD EPYC).", "Our DFT code, r²SCAN single point, 8 runs: from 7 s (4 atoms, 8×8×8 k-mesh, light settings) to 33 s (8 atoms, 256 k-points, spin-polarised, light settings) on 4 vCPUs (Intel Xeon), summing to 2.3 min.", "Our DFT code, r²SCAN single point, 2 runs (8 atoms, 1,728 k-points, spin-polarised): 44 to 48 s each on 16 vCPUs (Intel Xeon).", "Our DFT code, r²SCAN relaxation (4 atoms, 9×9×9 k-mesh, spin-polarised, 4 steps): 25 s on 4 vCPUs (Intel Xeon).", "Our DFT code, r²SCAN relaxation, 4 runs (spin-polarised): from 21 s (4 atoms, 3,456 k-points, 4 steps) to 72 s (8 atoms, 1,728 k-points, 10 steps) on 16 vCPUs (Intel Xeon), summing to 3.1 min.", "Our DFT code, r²SCAN single point, 2 runs (8 atoms, 256 k-points, spin-polarised, light settings): 60 to 69 s each on 4 vCPUs (Intel Xeon).", "Our DFT code, r²SCAN single point with band energies (4 atoms, 800 k-points, bands at 301 k-points): 26 s on 4 vCPUs (Intel Xeon).", "Our DFT code, r²SCAN single point with density of states (4 atoms, 14×14×14 k-mesh): 37 s on 4 vCPUs (Intel Xeon).", "Our DFT code, r²SCAN+SOC single point with density of states (4 atoms, 14×14×14 k-mesh): 20 s on 16 vCPUs (Intel Xeon).", "Together these used 1.7 vCPU-hours."]}}